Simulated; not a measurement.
{"material": "hydrogenated amorphous silicon, with 10% H", "defect": "holes trapped by the film itself", "method": "These results are calculated by density functional theory, in the hybrid HSE06 unless a key names another functional. The film is modelled by 6 periodic cells, with no surface, which were chosen from 20 for a low energy, a wide gap and few dangling bonds. First learned NEP potentials quenched them from the melt at about 20 K/ps and a chosen density, with springs against gas molecules, and the learned PET-MAD-S 1.6 annealed those. r²SCAN then aged each by keeping whichever of over 100 local disturbances lowered it, and r²SCAN+rVV10 relaxed it to zero stress. Plain r²SCAN then relaxed its atoms once more. Each site is one cell, with the deepest trap that was found in it at each charge. A plane-wave PAW code relaxed each charge at fixed volume and spin, first in r²SCAN (500 eV) from distorted starts and from the neighbouring charges' structures, and then in HSE06 (450 eV) from the best of those, at Γ. Spin–orbit coupling and zero-point motion are left out. Charged cells have Kumagai and Oba's correction, and vertical levels that of Gake et al., both in our own code, with the film's dielectric constants from perturbation theory in r²SCAN, at Γ in one to three of its cells.", "known_error": "The cell's size and the search weren't tested for this film. In oxides and nitrides each moved a site's level in HSE06 by about 0.2 eV. Three of its six cells have a three-fold Si of their own, and HSE06 gaps about 0.35 eV narrower. A state with no unpaired electron may hold its pair away from any added defect.", "check_against_measurements": "Only one quantity was checked in this film. In HSE06, the U of the dangling bond that an H vacancy leaves was 0.15 eV, with a standard deviation of 0.24 over four sites, against about 0.3 from spin resonance.", "definitions": "A level is the Fermi level at which two relaxed charges are equal in energy, whatever barrier lies between them. A vertical level keeps the atoms of its first charge, and has no attraction between electron and hole. Each method's edges are its own highest filled and lowest empty levels of the same cell with nothing added. They can be tail states, and they and the film's own traps can lie on the miscoordinated atoms that a fast quench leaves. U is the level at which a charge gains an electron less that at which it loses one. A carrier counts as spread if under about half of it lies in a sphere of 15 atoms' volume. So small a cell can't hold a shallow, hydrogen-like state. A state with no unpaired electron is spin-restricted. Each method has its own state of each charge, which is the lowest that it found, except that one with a spread carrier has to be 0.7 eV lower to count. Charges that weren't tried can be lower, as the film itself can trap further carriers. A bond is any contact within 0.45 Å of the covalent radii's sum that no third atom bridges at over 80°. An atom's spin or share is that in its Voronoi cell.", "charges_tried": ["+1", "0"], "charges_left_out_as_too_large_for_the_cell": ["+2"], "site": "1 of 6", "the_host_cells_atoms_by_number_of_bonds_in_r2scan": {"H": {"1": 12}, "Si": {"4": 108}}, "structure_before_relaxing_made_from_the_r2scan_host": {"lattice_angstrom": [[12.889, 0.17, -0.217], [0.167, 13.565, -0.238], [-0.216, -0.236, 13.363]], "positions_angstrom": {"H1": [11.04, 7.11, 0.62], "H2": [-0.08, 4.54, 3.49], "H3": [2.37, 5.29, 12.05], "H4": [11.3, 13.44, 1.04], "H5": [10.95, 6.59, 2.96], "H6": [0.14, 6.29, 12.87], "H7": [2.85, 7.66, 13.01], "H8": [1.88, 4.07, 1.22], "H9": [12.53, 2.19, 10.69], "H10": [13.6, 1.8, 12.94], "H11": [11.26, 4.22, 6.18], "H12": [11.87, 16.85, 12.92], "Si13": [7.2, 9.91, 1.19], "Si14": [7.74, 13.59, 6.39], "Si15": [0.79, 6.51, 9.7], "Si16": [7.3, 9.81, 12.26], "Si17": [10.1, 4.69, 5.36], "Si18": [12.51, 6.84, 5.56], "Si19": [3.3, 1.0, 10.6], "Si20": [12.1, 7.32, 7.86], "Si21": [2.73, 10.0, 1.83], "Si22": [7.11, 1.82, 1.74], "Si23": [12.41, 10.38, 4.37], "Si24": [8.63, 8.16, 4.4], "Si25": [8.63, 10.06, 5.85], "Si26": [6.67, 7.94, 8.61], "Si27": [12.18, 0.68, 5.45], "Si28": [2.74, 4.73, 5.06], "Si29": [6.55, 12.12, 1.31], "Si30": [5.68, 8.16, 1.5], "Si31": [8.85, 8.09, 11.91], "Si32": [3.01, -0.19, 2.15], "Si33": [8.84, 5.26, 7.19], "Si34": [2.57, 7.98, 9.45], "Si35": [10.52, 6.75, 4.38], "Si36": [0.37, 12.79, 8.56], "Si37": [8.28, 6.93, 9.95], "Si38": [11.86, 2.97, 9.6], "Si39": [2.83, 12.03, 5.29], "Si40": [8.36, 3.12, 7.87], "Si41": [6.44, 4.75, 3.54], "Si42": [3.37, 1.85, 3.01], "Si43": [0.52, 2.55, 5.99], "Si44": [6.31, 3.34, 8.95], "Si45": [7.92, 2.17, 5.82], "Si46": [7.96, 12.0, 4.7], "Si47": [7.2, 4.87, 10.49], "Si48": [5.27, 11.26, 8.05], "Si49": [3.27, 5.66, 7.13], "Si50": [4.77, 13.22, 0.17], "Si51": [-0.53, 1.94, 0.09], "Si52": [9.77, 1.88, 9.19], "Si53": [3.33, 10.41, 6.92], "Si54": [5.31, 5.78, 11.46], "Si55": [7.38, 10.09, 7.91], "Si56": [8.96, 11.33, 9.28], "Si57": [5.1, 9.39, 11.62], "Si58": [11.23, -0.63, 7.12], "Si59": [5.32, 4.5, 7.15], "Si60": [4.34, 11.01, 10.21], "Si61": [1.08, 8.42, 5.25], "Si62": [9.56, 7.34, 0.65], "Si63": [3.18, 3.35, 1.2], "Si64": [11.04, 8.89, 11.68], "Si65": [2.74, 2.32, 5.22], "Si66": [3.4, 12.59, 11.56], "Si67": [0.82, 2.89, 8.31], "Si68": [5.51, 1.2, 9.68], "Si69": [9.07, 9.03, 2.28], "Si70": [2.51, 8.21, 3.39], "Si71": [5.59, 1.37, 13.16], "Si72": [6.78, 6.31, 6.9], "Si73": [9.65, 12.59, 3.15], "Si74": [3.36, 0.49, 6.68], "Si75": [6.97, 0.52, 11.44], "Si76": [10.9, 4.94, 10.6], "Si77": [6.19, 6.14, 0.37], "Si78": [11.5, 10.67, 0.2], "Si79": [1.31, 10.7, 8.21], "Si80": [4.8, 4.94, 1.81], "Si81": [0.95, 12.86, 2.15], "Si82": [2.13, 4.72, 9.05], "Si83": [6.66, 6.88, 4.64], "Si84": [9.43, 13.34, 8.03], "Si85": [10.85, 10.54, 2.5], "Si86": [8.96, 4.08, 11.84], "Si87": [2.75, 8.11, 7.05], "Si88": [10.99, 13.98, 11.73], "Si89": [3.35, 4.56, 11.19], "Si90": [10.7, 1.03, 3.76], "Si91": [4.85, 7.64, 10.11], "Si92": [3.99, 8.97, 0.12], "Si93": [-0.57, 12.32, 10.66], "Si94": [8.46, 5.28, 0.55], "Si95": [9.68, -1.23, 13.13], "Si96": [5.62, 13.51, 7.45], "Si97": [1.31, 11.53, 11.89], "Si98": [2.2, 10.1, 10.24], "Si99": [4.9, 8.12, 3.74], "Si100": [0.87, 11.08, 0.68], "Si101": [8.18, 3.78, 2.34], "Si102": [5.59, 1.43, 3.6], "Si103": [3.87, 11.63, 3.27], "Si104": [8.09, 11.86, 11.38], "Si105": [10.17, 6.26, 8.78], "Si106": [6.0, 12.57, 3.51], "Si107": [10.96, 10.7, 6.18], "Si108": [0.43, 4.64, 4.9], "Si109": [11.1, 10.47, 9.89], "Si110": [8.99, 1.77, 11.36], "Si111": [0.68, 12.28, 4.44], "Si112": [8.54, 13.32, 1.21], "Si113": [12.14, 9.67, 7.92], "Si114": [5.94, 3.19, 5.21], "Si115": [12.28, 6.76, 11.39], "Si116": [9.37, 2.87, 4.13], "Si117": [3.66, 2.54, 12.36], "Si118": [3.53, 6.15, 3.29], "Si119": [1.92, 0.86, 8.64], "Si120": [11.98, 0.97, 1.84]}}, "gap_in_hse06_ev": 1.55, "gap_in_r2scan_ev": 1.18, "levels": [{"charges": "+1/0", "above_valence_edge_in_hse06_ev": 0.09, "below_conduction_edge_in_hse06_ev": 1.46, "above_valence_edge_in_r2scan_ev": -0.02}], "vertical_levels": [{"from_charge": "+1", "to_charge": "0", "above_valence_edge_in_hse06_ev": 0.27, "below_conduction_edge_in_hse06_ev": 1.28}], "states_in_hse06": [{"charge": "+1", "unpaired_electrons": 1, "carriers": "bound", "lowest_of_the_charges_tried_at_fermi_levels": "below 0.09 eV", "correction_included_in_hse06_ev": 0.1, "atoms_with_most_spin": [{"atom": "Si114", "spin": 0.19, "bonds": "Si at 2.34, Si at 2.34, Si at 2.42, Si at 2.53 Å"}, {"atom": "Si45", "spin": 0.11, "bonds": "Si at 2.33, Si at 2.34, Si at 2.35, Si at 2.37 Å"}], "unpaired_electrons_tried_in_either_method": [1], "starts": {"HSE06": 6, "r²SCAN": 6}, "largest_force_ev_per_angstrom": 0.016, "relaxed_positions_of_atoms_that_moved_over_0.15_angstrom": {"Si45": [7.79, 2.14, 5.74], "Si114": [5.81, 3.28, 5.22]}}, {"charge": "0", "unpaired_electrons": 0, "lowest_of_the_charges_tried_at_fermi_levels": "above 0.09 eV", "unpaired_electrons_tried_in_either_method": [0], "starts": {"HSE06": 1, "r²SCAN": 1}, "largest_force_ev_per_angstrom": 0.01}], "converged_relaxations_on_16_vcpus": {"HSE06": {"count": 7, "median_seconds": 156, "longest_seconds": 262}, "r²SCAN": {"count": 7, "median_seconds": 32, "longest_seconds": 42}}}